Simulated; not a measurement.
{"material": "amorphous SiO₂/largely crystalline HfO₂ with an oxide layer of 50% Rb and 50% Tb", "family": "dipole layers between amorphous silica and largely crystalline hafnia", "design": {"dopant": "Rb", "codopant": "Tb", "share": 50}, "added_cations_1e14_per_cm2": {"Rb": 3.63, "Tb": 3.63}, "method": "Learned potentials made this structure. NEP89 quenched the two films, and PET-MAD relaxed them, and then, with every mass set to 25 u, melted the middle of the stack at 5000 K, held it at 3200 K for 4.5 ps, cooled it to 1400 K in 9 ps and then to 100 K, and relaxed it. r²SCAN in our DFT code at 500 eV (PAW, Γ point, dipole correction) then relaxed it for up to 12 steps, towards 0.12 eV/Å. Atoms tagged 0 stayed where the potentials put them, and those tagged 2 moved as one body. The undoped stacks' and crystalline oxides' values were calculated beforehand in our DFT code, with the same PAW files. A threshold shift is the vacuum step of a blank, which is the same stack with a layer of HfO₂, less this stack's. The learned potential is poor for open 4f shells, so it melted Y in place of Tb, and only the DFT relaxation tells the two apart. There Tb is trivalent, with its 4f electrons held in the core, so their levels are left out of the gap.", "check_against_measurements": "This method missed its check: for six elements, differences between mean shifts were 0.32 V off, where 0.25 was allowed and predicting no change gives 0.44. That supports a large change's direction, and not its size. The other quantities are unchecked. No measured shift was compared for Rb. No measured shift was compared for Tb.", "limits": "There is no silicon channel, gate metal or fixed charge, and the layer was put at the interface by hand. The potentials have no explicit long-range electrostatics. PET-MAD's energies favour large dipoles more than r²SCAN's do, so it probably exaggerates differences between layers. The slab's free faces can set its gap. The melt's height is fixed by an assumed volume for each oxide, which the added thickness mostly repeats.", "note": "This is one small glass. Its step scatters from glass to glass by 0.6 to 1.2 V, depending on the layer, so only the mean of many is a prediction. A state's shares are as our DFT code divides it among the atoms, and another division would give other shares.", "caution": "Some of these results are doubtful; see the notes after them.", "zero_of_the_shifts": "The blank only adds HfO₂ to HfO₂, which should shift nothing, yet its vacuum step lies 0.26 ± 0.05 V from that of the stack with no layer, for an unknown cause. So the zero of these shifts is unsure by about that much, and those from the blank were mostly more negative than the measured ones.", "threshold_shift_of_all_cells_V": {"mean": -1.155, "standard_error": 0.095, "cells": 125, "mean_from_the_stack_with_no_layer": -0.887}, "r2SCAN": {"vacuum_step_hafnia_less_silica_eV": -1.039, "slab_gap_eV": 3.789, "highest_filled_state_shares": {"O": 0.94, "Si": 0.05, "Hf": 0.0, "Tb": 0.0, "Rb": 0.01}, "lowest_empty_state_shares": {"O": 0.41, "Si": 0.0, "Hf": 0.58, "Tb": 0.01, "Rb": 0.0}, "threshold_shift_V": -0.621, "largest_force_left_eV_per_angstrom": 0.118, "dopants": {"Rb": {"effective_coordination_number": 5.77, "oxygen_bond_angstrom": 2.949, "share_of_its_oxygens_on_Si": 0.52, "share_of_its_oxygens_on_Hf": 0.52}, "Tb": {"effective_coordination_number": 5.56, "oxygen_bond_angstrom": 2.295, "share_of_its_oxygens_on_Si": 0.37, "share_of_its_oxygens_on_Hf": 0.58}}, "Si_O_Si_bridges": 44, "oxygens_on_one_Si": 8, "O_O_bonds": 0}, "structure_from_the_learned_potentials": {"cell_angstrom": [10.5, 10.5, 29.0], "elements": "O O O O O O Si O O O O Si O Si O O O O O O Si Si O O O Si O O Si Si O O Si O O O Si Si O O O Si O Si O Si O O O O O Si Si Si O O Si Si O Si O Si O Si O O O Si O O O Si O Hf Hf O O Hf O Hf Hf O O Hf O O Hf O O O O O Hf Hf Hf O O O O O O Hf O Hf O O O Hf O Hf O Hf Hf Hf O O Hf O O O O O O Hf O O O O O O O O Hf O O O Hf Hf O O Hf Hf O O Tb Tb Rb Tb O O O Tb O O O Rb Rb O Rb O", "tags": "0111001010010010101010111001010000101100101101000110011100100100110111011222112211222222211111112221222212221112211111212111122211211221212221111111111111111111", "positions_angstrom": [[5.513, 0.102, 5.368], [10.083, 0.818, 9.916], [1.239, 5.08, 9.934], [6.238, 7.299, 10.29], [1.048, 9.253, 6.132], [4.401, 6.578, 8.257], [4.304, 3.725, 9.477], [0.268, 1.223, 5.327], [2.14, 3.074, 15.09], [9.171, 1.807, 7.313], [7.974, 6.078, 5.199], [7.676, 9.215, 13.898], [6.774, 4.021, 6.178], [9.333, 6.546, 7.941], [7.046, 8.844, 12.4], [2.059, 8.61, 8.446], [1.404, 7.593, 10.764], [5.366, 3.629, 8.259], [9.604, 6.591, 9.564], [2.837, 3.448, 8.819], [5.084, 7.73, 9.218], [8.251, 4.642, 5.978], [9.134, 5.088, 14.335], [8.248, 7.753, 14.444], [6.565, 9.971, 14.778], [6.03, 10.327, 8.382], [4.247, 4.987, 6.214], [6.321, 0.238, 9.868], [10.263, 1.562, 8.466], [4.078, 4.196, 11.831], [8.074, 7.434, 7.386], [4.642, 2.486, 5.96], [9.298, 1.867, 5.693], [9.106, 3.44, 5.256], [9.668, 2.303, 13.635], [2.879, 0.58, 5.867], [6.57, 7.365, 11.869], [5.22, 5.796, 13.926], [4.71, 0.629, 7.842], [7.489, 8.835, 5.272], [1.453, 2.387, 10.876], [4.408, 0.924, 6.252], [5.122, 4.383, 13.059], [10.181, 0.794, 13.823], [7.22, 0.104, 7.329], [1.444, 3.52, 9.649], [5.75, 8.758, 8.145], [9.016, 5.047, 7.367], [2.831, 7.26, 6.311], [2.62, 4.532, 12.381], [2.011, 10.225, 10.507], [1.318, 0.357, 6.248], [1.547, 7.996, 7.038], [0.892, 0.827, 10.956], [6.627, 5.741, 14.696], [4.366, 5.079, 10.434], [7.268, 7.373, 5.953], [4.265, 6.544, 6.635], [7.697, 6.288, 12.34], [5.257, 3.793, 6.646], [1.049, 0.831, 7.785], [8.058, 6.167, 13.968], [5.643, 7.14, 5.992], [7.098, 10.354, 5.717], [4.428, 2.812, 10.91], [3.906, 8.386, 10.189], [0.276, 7.023, 7.321], [2.328, 8.717, 9.997], [5.169, 8.388, 16.704], [0.156, 3.096, 8.798], [8.124, 0.929, 5.055], [0.36, 6.28, 10.576], [1.27, 5.723, 14.756], [0.419, 1.849, 23.514], [0.42, 7.104, 23.512], [5.672, 3.002, 23.936], [5.528, 1.826, 20.006], [5.537, 3.184, 18.472], [9.173, 8.253, 23.937], [9.17, 9.689, 22.408], [2.084, 1.467, 16.278], [5.744, 9.77, 20.328], [2.165, 8.251, 23.938], [7.419, 7.105, 23.517], [7.419, 0.599, 21.928], [3.919, 0.599, 21.926], [2.17, 4.438, 22.416], [5.67, 8.253, 23.945], [9.17, 5.811, 23.886], [5.587, 4.404, 20.28], [3.494, 7.484, 19.152], [2.918, 8.564, 13.574], [5.448, 8.452, 18.718], [3.596, 8.487, 15.39], [7.243, 0.521, 19.635], [1.266, 0.153, 17.889], [7.423, 3.326, 22.121], [3.92, 5.851, 21.93], [0.423, 5.842, 21.933], [6.853, 1.681, 17.853], [0.421, 3.316, 22.123], [3.919, 7.102, 23.517], [5.667, 0.561, 23.882], [2.169, 9.686, 22.407], [4.044, 1.932, 17.709], [0.42, 8.566, 22.114], [2.172, 5.809, 23.887], [5.671, 4.442, 22.411], [9.053, 10.108, 20.216], [3.696, 0.938, 19.792], [5.893, 6.759, 19.59], [5.669, 9.69, 22.413], [9.173, 4.44, 22.414], [7.482, 5.48, 19.711], [0.576, 8.274, 19.23], [9.385, 4.623, 20.271], [0.734, 3.486, 19.288], [5.226, 6.961, 12.738], [2.168, 2.998, 23.944], [7.115, 4.41, 18.128], [3.92, 3.324, 22.126], [8.72, 6.938, 19.229], [2.159, 4.764, 20.312], [3.973, 5.666, 19.777], [0.672, 5.416, 18.274], [9.169, 0.559, 23.881], [3.921, 8.573, 22.128], [0.419, 0.592, 21.929], [0.583, 0.662, 15.162], [1.972, 1.989, 19.95], [7.419, 5.852, 21.933], [9.842, 2.03, 19.292], [2.224, 8.86, 18.351], [9.17, 3.001, 23.941], [5.668, 5.811, 23.885], [3.516, 0.018, 15.69], [7.42, 1.855, 23.51], [0.02, 6.462, 19.806], [7.419, 8.573, 22.126], [2.168, 0.556, 23.879], [3.919, 1.851, 23.512], [0.372, 0.413, 19.769], [4.027, 9.975, 18.413], [2.169, 7.926, 16.587], [5.588, 0.225, 16.63], [2.259, 4.905, 16.459], [9.392, 8.455, 16.884], [0.499, 4.082, 13.579], [8.972, 10.191, 13.819], [1.3, 3.024, 17.466], [0.137, 5.898, 12.103], [2.157, 6.683, 13.078], [3.948, 6.208, 14.832], [4.055, 4.691, 18.041], [7.007, 9.651, 18.162], [8.819, 3.127, 16.413], [4.606, 0.044, 12.097], [2.246, 9.944, 20.312], [7.585, 2.202, 11.116], [0.534, 0.433, 12.452]]}, "structure_after_r2SCAN": {"cell_angstrom": [10.5, 10.5, 29.0], "elements": "O O O O O O Si O O O O Si O Si O O O O O O Si Si O O O Si O O Si Si O O Si O O O Si Si O O O Si O Si O Si O O O O O Si Si Si O O Si Si O Si O Si O Si O O O Si O O O Si O Hf Hf O O Hf O Hf Hf O O Hf O O Hf O O O O O Hf Hf Hf O O O O O O Hf O Hf O O O Hf O Hf O Hf Hf Hf O O Hf O O O O O O Hf O O O O O O O O Hf O O O Hf Hf O O Hf Hf O O Tb Tb Rb Tb O O O Tb O O O Rb Rb O Rb O", "tags": "0111001010010010101010111001010000101100101101000110011100100100110111011222112211222222211111112221222212221112211111212111122211211221212221111111111111111111", "positions_angstrom": [[5.513, 0.102, 5.368], [10.09, 0.819, 9.915], [1.227, 5.118, 9.852], [6.236, 7.248, 10.238], [1.048, 9.253, 6.132], [4.401, 6.578, 8.257], [4.303, 3.721, 9.474], [0.268, 1.223, 5.327], [2.075, 3.098, 14.953], [9.171, 1.807, 7.313], [7.974, 6.078, 5.199], [7.667, 9.226, 13.767], [6.774, 4.021, 6.178], [9.333, 6.546, 7.941], [7.05, 8.83, 12.282], [2.059, 8.61, 8.446], [1.377, 7.61, 10.739], [5.366, 3.629, 8.259], [9.57, 6.612, 9.556], [2.837, 3.448, 8.819], [5.077, 7.73, 9.207], [8.251, 4.642, 5.978], [9.066, 5.087, 14.301], [8.192, 7.772, 14.376], [6.567, 10.057, 14.585], [6.03, 10.327, 8.382], [4.247, 4.987, 6.214], [6.317, 0.231, 9.867], [10.263, 1.562, 8.466], [4.054, 4.198, 11.809], [8.074, 7.434, 7.386], [4.642, 2.486, 5.96], [9.298, 1.867, 5.693], [9.106, 3.44, 5.256], [9.576, 2.282, 13.506], [2.879, 0.58, 5.867], [6.558, 7.344, 11.81], [5.172, 5.838, 13.878], [4.71, 0.629, 7.842], [7.489, 8.835, 5.272], [1.445, 2.414, 10.852], [4.408, 0.924, 6.252], [5.078, 4.402, 13.053], [10.15, 0.802, 13.737], [7.22, 0.104, 7.329], [1.437, 3.545, 9.624], [5.75, 8.758, 8.145], [9.016, 5.047, 7.367], [2.831, 7.26, 6.311], [2.586, 4.528, 12.327], [2.028, 10.244, 10.476], [1.318, 0.357, 6.248], [1.547, 7.996, 7.038], [0.913, 0.846, 10.93], [6.561, 5.786, 14.676], [4.35, 5.082, 10.419], [7.268, 7.373, 5.953], [4.265, 6.544, 6.635], [7.656, 6.259, 12.311], [5.257, 3.793, 6.646], [1.049, 0.831, 7.785], [7.998, 6.174, 13.94], [5.643, 7.14, 5.992], [7.098, 10.354, 5.717], [4.424, 2.813, 10.904], [3.908, 8.383, 10.187], [0.276, 7.023, 7.321], [2.332, 8.726, 9.994], [5.12, 8.455, 16.482], [0.159, 3.099, 8.776], [8.124, 0.929, 5.055], [0.343, 6.294, 10.53], [1.188, 5.761, 14.666], [0.376, 1.867, 23.319], [0.377, 7.122, 23.317], [5.629, 3.02, 23.741], [5.484, 1.847, 19.828], [5.508, 3.218, 18.304], [9.13, 8.272, 23.742], [9.127, 9.707, 22.214], [2.062, 1.507, 16.16], [5.692, 9.78, 20.128], [2.121, 8.27, 23.744], [7.376, 7.124, 23.322], [7.376, 0.618, 21.733], [3.876, 0.618, 21.731], [2.126, 4.456, 22.221], [5.627, 8.272, 23.75], [9.127, 5.83, 23.691], [5.55, 4.43, 20.092], [3.455, 7.5, 18.927], [2.893, 8.612, 13.39], [5.407, 8.488, 18.507], [3.522, 8.586, 15.218], [7.201, 0.536, 19.449], [1.241, 0.198, 17.733], [7.38, 3.344, 21.926], [3.876, 5.869, 21.736], [0.38, 5.861, 21.738], [6.825, 1.718, 17.693], [0.378, 3.335, 21.928], [3.876, 7.12, 23.322], [5.624, 0.58, 23.688], [2.125, 9.705, 22.212], [3.988, 1.966, 17.53], [0.376, 8.585, 21.919], [2.129, 5.828, 23.692], [5.628, 4.461, 22.216], [9.008, 10.124, 20.022], [3.652, 0.964, 19.606], [5.848, 6.791, 19.377], [5.626, 9.708, 22.218], [9.13, 4.458, 22.22], [7.443, 5.526, 19.518], [0.531, 8.308, 19.06], [9.34, 4.653, 20.079], [0.688, 3.512, 19.141], [5.204, 6.979, 12.679], [2.124, 3.017, 23.749], [7.082, 4.44, 17.95], [3.877, 3.343, 21.931], [8.683, 6.969, 19.018], [2.126, 4.791, 20.126], [3.942, 5.701, 19.589], [0.651, 5.451, 18.111], [9.125, 0.577, 23.686], [3.877, 8.592, 21.933], [0.376, 0.611, 21.734], [0.497, 0.696, 15.106], [1.931, 2.021, 19.793], [7.375, 5.87, 21.738], [9.796, 2.056, 19.12], [2.181, 8.887, 18.188], [9.127, 3.02, 23.746], [5.625, 5.83, 23.69], [3.492, 0.109, 15.469], [7.377, 1.874, 23.315], [-0.025, 6.498, 19.623], [7.376, 8.592, 21.931], [2.125, 0.575, 23.684], [3.875, 1.87, 23.317], [0.321, 0.442, 19.595], [3.981, 10.007, 18.213], [2.083, 8.036, 16.392], [5.565, 0.282, 16.443], [2.209, 4.932, 16.352], [9.396, 8.627, 16.72], [0.432, 4.082, 13.504], [9.001, 10.142, 13.66], [1.256, 3.053, 17.327], [0.102, 5.865, 12.035], [2.112, 6.689, 12.998], [3.871, 6.257, 14.736], [4.034, 4.716, 17.871], [6.964, 9.68, 17.964], [8.829, 3.111, 16.318], [4.574, 0.091, 12.072], [2.21, 9.964, 20.122], [7.583, 2.121, 11.207], [0.594, 0.46, 12.432]]}, "notes_on_the_results": {"known_limit": "Where our DFT code holds a lanthanide's 4f shell in the core, it uses pslibrary's PAW files with an added f projector. That projector was set by agreement with VASP, so a repeat in VASP isn't wholly independent. "}, "run_times": ["melt and quench of 2 cells with the learned potential PET-MAD, 64 runs (160 atoms): 2,003 to 4,885 s each on 4 vCPUs (AMD EPYC, Intel Xeon).", "r²SCAN relaxation in our DFT code, 125 runs (160 atoms): 117 to 984 s each on 16 vCPUs (AMD EPYC, Intel Xeon).", "HSE06 single point in our DFT code, 4 runs (160 atoms): 508 to 634 s each on 16 vCPUs (AMD EPYC)."]}